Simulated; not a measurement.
{"formula": "RuAl", "space_group": "Pm-3m", "property": "relaxed structure and ground state", "method": {"name": "vdW-DF-cx", "program": "VASP 6.6.1", "in_general": "The crystal is relaxed with density functional theory in VASP, a plane-wave PAW code, using vdW-DF-cx, a nonlocal van der Waals functional, with spin. DFT starts from a learned potential's guess (PET-MAD or PET-OMat) where that lies near the starting structure, and from the starting structure too where the guess goes far. A few collinear magnetic orders are tried wherever a moment survives, and the relaxation keeps the starting symmetry unless such an order lowers it. All this is at 0 K, for perfectly ordered crystals, without zero-point energy, spin–orbit coupling or a Hubbard U. VASP gives the energies, forces and stresses, and our own optimiser moves the atoms and the cell, with the stress corrected for the finite cutoff."}, "structure": {"cell": {"a": 2.982}, "sites": [["Ru", "1a", 0, 0, 0], ["Al", "1b", 0.5, 0.5, 0.5]], "relaxed_in": "vdW-DF-cx", "starting_structure": "a measured one from the Crystallography Open Database", "before_relaxation": {"space_group": "Pm-3m", "cell": {"a": 2.992}, "sites": [["Ru", "1a", 0, 0, 0], ["Al", "1b", 0.5, 0.5, 0.5]]}}, "values": {"volume_Å3_per_atom": 13.26, "density_g_per_cm3": 8.01, "formation_energy_eV_per_atom": -0.621, "band_gap_eV": 0.0, "magnetic_order": "none"}, "measured": ["Measured at an unlisted temperature: a = 2.992 Å (Acta Metallurgica 41, 863, 1993; COD 1527371). The relaxed volume is 1.0% smaller."], "notes_on_the_results": {"notes": ["Relaxed RuAl: space group Pm-3m, 2 atoms in the primitive cell, 13.26 Å³ per atom, 8.01 g/cm³", "Neighbours: Ru has 8 Al at 2.58 Å and 6 Ru at 2.98 Å. Al has 8 Ru at 2.58 Å and 6 Al at 2.98 Å.", "Formation energy: −0.621 eV per atom, from hcp Ru (space group P6_3/mmc) and fcc Al (space group Fm-3m).", "Magnetism: no moments. No lower state came from starting with parallel or opposed spins.", "Band gap (vdW-DF-cx): none, so it is a metal. The density of states at the Fermi level, averaged over about 0.1 eV, is 0.80 per eV per atom."]}, "run_times": {"this_calculation": ["VASP, vdW-DF-cx single point, 7 runs (light settings): from 9 s (2 atoms, 2,048 k-points) to 39 s (4 atoms, 1,024 k-points, spin-polarised) on 16 vCPUs, summing to 2.4 min.", "The learned potential PET-OMat, finite-difference Hessian to precondition DFT's relaxation, 2 runs (2 atoms): 8 s each on 4 vCPUs (Intel Xeon).", "VASP, vdW-DF-cx relaxation, 2 runs (2 atoms, 3 steps): 28 s (2,048 k-points) and 40 s (4,394 k-points) on 16 vCPUs (Intel Xeon).", "VASP, vdW-DF-cx single point with band energies (2 atoms, 13×13×13 k-mesh, bands at 146 k-points): 17 s on 16 vCPUs (AMD EPYC).", "Together these used 63 vCPU-minutes."]}}